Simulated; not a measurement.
{"material": "amorphous SiO₂/largely crystalline HfO₂ with an oxide layer of 75% Sn and 25% W", "family": "dipole layers between amorphous silica and largely crystalline hafnia", "design": {"dopant": "Sn", "codopant": "W", "share": 25}, "added_cations_1e14_per_cm2": {"Sn": 5.44, "W": 1.81}, "method": "Learned potentials made this structure. NEP89 quenched the two films, and PET-MAD relaxed them, and then, with every mass set to 25 u, melted the middle of the stack at 5000 K, held it at 3200 K for 4.5 ps, cooled it to 1400 K in 9 ps and then to 100 K, and relaxed it. r²SCAN at 500 eV (PAW, Γ point, dipole correction) then relaxed it for up to 12 steps, towards 0.12 eV/Å. Atoms tagged 0 stayed where the potentials put them, and those tagged 2 moved as one body. The undoped stacks' and crystalline oxides' values were calculated beforehand in the DFT code, with the same PAW files. A threshold shift is the vacuum step of a blank, which is the same stack with a layer of HfO₂, less this stack's.", "check_against_measurements": "This method missed its check: for six elements, differences between mean shifts were 0.32 V off, where 0.25 was allowed and predicting no change gives 0.44. That supports a large change's direction, and not its size. The other quantities are unchecked. No measured shift was compared for Sn. No measured shift was compared for W.", "limits": "There is no silicon channel, gate metal or fixed charge, and the layer was put at the interface by hand. The potentials have no explicit long-range electrostatics. PET-MAD's energies favour large dipoles more than r²SCAN's do, so it probably exaggerates differences between layers. The slab's free faces can set its gap. The melt's height is fixed by an assumed volume for each oxide, which the added thickness mostly repeats.", "note": "This is one small glass. Its step scatters from glass to glass by 0.6 to 1.2 V, depending on the layer, so only the mean of many is a prediction. A state's shares are as the DFT code divides it among the atoms, and another division would give other shares.", "zero_of_the_shifts": "The blank only adds HfO₂ to HfO₂, which should shift nothing, yet its vacuum step lies 0.26 ± 0.05 V from that of the stack with no layer, for an unknown cause. So the zero of these shifts is unsure by about that much, and those from the blank were mostly more negative than the measured ones. This layer's mean shift is negative from the blank and positive from the stack with no layer, so the calculation doesn't show which way it moves a threshold.", "threshold_shift_of_all_cells_V": {"mean": -0.111, "standard_error": 0.076, "cells": 116, "mean_from_the_stack_with_no_layer": 0.153}, "r2SCAN": {"vacuum_step_hafnia_less_silica_eV": -2.311, "slab_gap_eV": 3.499, "highest_filled_state_shares": {"O": 0.96, "Si": 0.0, "Hf": 0.03, "Sn": 0.01, "W": 0.01}, "lowest_empty_state_shares": {"O": 0.59, "Si": 0.02, "Hf": 0.04, "Sn": 0.3, "W": 0.05}, "threshold_shift_V": 0.685, "largest_force_left_eV_per_angstrom": 0.064, "dopants": {"Sn": {"effective_coordination_number": 4.89, "oxygen_bond_angstrom": 2.021, "share_of_its_oxygens_on_Si": 0.3, "share_of_its_oxygens_on_Hf": 0.25}, "W": {"effective_coordination_number": 4.22, "oxygen_bond_angstrom": 1.809, "share_of_its_oxygens_on_Si": 0.22, "share_of_its_oxygens_on_Hf": 0.33}}, "Si_O_Si_bridges": 43, "oxygens_on_one_Si": 10, "O_O_bonds": 0}, "structure_from_the_learned_potentials": {"cell_angstrom": [10.5, 10.5, 30.0], "elements": "O Si O O O O O O O O O O O Si Si Si O O Si Si O O O O Si Si O Si Si O Si O Si O O O O Si O Si Si O O O Si O O O O O Si O O O O O O O Si O Si O Si O O Si Si Si Si O O O O Hf O O O Hf O O O Hf O O Hf O O Hf Hf O O Hf O O O O Hf O O O O Hf Hf O Hf O Hf Hf O Hf O O O Hf O O Hf O O Hf O O O Hf Hf O Hf O O O O Hf Hf O O Hf O O O O O Hf O O O Sn Sn O O O Sn W O O O O Sn Sn O O W O O O O O O Sn O O", "tags": "10011000111011110011001000001110011011000111110101101001111000011100110012112122211122112221111112212122222121121222112122112111221221122111222111111111111111111111111111", "positions_angstrom": [[7.051, 6.07, 13.11], [8.002, 7.991, 6.169], [7.133, 3.147, 7.54], [7.913, 6.64, 9.696], [0.656, 4.02, 9.982], [8.863, 3.274, 5.632], [6.727, 7.056, 5.782], [1.797, 2.548, 8.619], [1.174, 9.708, 11.132], [3.233, 8.348, 10.373], [1.315, 6.307, 10.706], [3.029, 1.208, 6.705], [9.221, 10.239, 12.021], [5.172, 9.85, 12.052], [8.558, 2.29, 13.922], [0.955, 6.527, 12.265], [7.755, 9.486, 5.507], [6.931, 1.698, 5.283], [4.718, 4.664, 11.418], [5.64, 6.883, 13.229], [6.109, 5.636, 7.915], [7.339, 0.576, 7.643], [7.794, 2.537, 12.513], [2.779, 5.827, 8.52], [5.842, 5.8, 6.328], [6.678, 1.872, 8.41], [9.803, 2.257, 8.088], [6.895, 0.259, 6.085], [4.522, 8.882, 9.551], [8.504, 0.824, 14.536], [8.948, 3.803, 16.295], [10.271, 7.116, 8.3], [10.006, 3.238, 6.769], [1.92, 7.777, 12.701], [2.426, 2.587, 13.484], [5.298, 10.439, 6.087], [5.828, 5.246, 10.404], [6.48, 2.085, 11.65], [10.113, 4.796, 7.215], [2.876, 5.554, 6.921], [8.895, 7.682, 8.958], [6.907, 1.977, 10.042], [5.305, 3.206, 11.836], [5.326, 9.942, 10.448], [10.17, 10.144, 10.737], [7.988, 3.205, 15.129], [8.03, 8.326, 7.753], [3.257, 4.469, 10.715], [1.516, 6.285, 6.336], [5.669, 8.341, 12.444], [2.467, 8.948, 11.683], [4.183, 9.732, 8.252], [7.819, 8.548, 14.152], [0.881, 2.665, 6.12], [4.234, 6.1, 6.197], [9.459, 9.0, 9.797], [3.57, 9.878, 12.453], [5.974, 0.715, 12.429], [2.002, 5.09, 9.882], [3.01, 3.944, 6.727], [10.464, 6.344, 6.876], [6.355, 4.455, 5.513], [4.367, 0.51, 7.29], [10.141, 2.819, 13.74], [10.444, 1.211, 10.236], [6.344, 6.309, 9.343], [2.219, 2.569, 7.039], [7.271, 3.165, 5.927], [0.358, 2.495, 9.346], [5.473, 7.644, 9.261], [9.401, 7.14, 5.87], [5.075, 1.674, 8.193], [4.32, 8.63, 17.292], [9.242, 10.098, 24.289], [4.048, 10.001, 20.892], [0.585, 9.886, 20.976], [5.742, 8.635, 22.896], [9.114, 5.932, 20.592], [2.242, 0.858, 22.709], [2.242, 3.383, 22.898], [7.492, 0.892, 24.665], [7.565, 8.607, 19.191], [9.636, 4.18, 19.918], [1.926, 4.155, 15.666], [7.491, 7.516, 23.186], [3.99, 6.142, 24.657], [7.399, 9.128, 17.345], [2.221, 0.633, 20.59], [2.242, 10.1, 24.29], [3.993, 8.95, 24.717], [9.24, 0.852, 22.706], [5.635, 0.861, 20.534], [7.787, 6.759, 16.083], [0.748, 10.025, 14.354], [5.549, 10.276, 15.573], [7.573, 7.308, 21.079], [7.698, 3.205, 19.322], [3.992, 0.892, 24.661], [2.242, 8.633, 22.898], [5.792, 2.519, 19.229], [5.742, 6.109, 22.704], [2.474, 5.805, 20.575], [3.992, 2.267, 23.19], [9.242, 3.378, 22.901], [5.742, 4.851, 24.286], [7.489, 3.702, 24.716], [3.99, 7.518, 23.187], [0.388, 3.004, 18.81], [7.491, 8.95, 24.712], [3.78, 3.121, 18.933], [3.864, 2.055, 20.957], [0.493, 3.699, 24.716], [8.997, 7.029, 18.876], [5.743, 10.101, 24.289], [9.243, 8.629, 22.898], [0.489, 6.14, 24.666], [9.286, 0.567, 20.628], [3.971, 7.273, 21.08], [9.245, 6.102, 22.705], [4.036, 8.616, 19.339], [2.236, 6.106, 22.707], [3.992, 3.701, 24.715], [0.512, 6.937, 20.874], [0.63, 8.506, 19.422], [0.491, 7.513, 23.191], [2.252, 9.632, 19.099], [5.737, 6.096, 20.639], [2.44, 7.049, 15.658], [0.492, 8.949, 24.717], [7.491, 6.143, 24.657], [7.553, 2.021, 21.095], [2.241, 4.85, 24.289], [7.491, 2.265, 23.191], [7.28, 4.858, 20.406], [4.268, 4.78, 20.358], [0.492, 2.264, 23.19], [5.742, 3.384, 22.895], [5.136, 10.374, 18.724], [1.912, 4.212, 19.591], [7.274, 10.1, 20.5], [5.744, 0.858, 22.708], [9.242, 4.85, 24.289], [0.49, 0.89, 24.661], [0.502, 5.523, 17.765], [3.828, 4.61, 17.642], [9.383, 9.724, 13.894], [2.366, 5.734, 17.079], [2.688, 10.278, 16.138], [5.276, 7.261, 14.769], [10.124, 7.703, 15.099], [8.645, 6.559, 14.125], [1.271, 3.658, 14.097], [4.173, 1.753, 17.289], [8.01, 4.141, 17.569], [2.085, 1.83, 18.89], [0.469, 1.934, 20.982], [1.458, 8.734, 15.642], [6.514, 8.393, 15.78], [1.41, 5.165, 13.078], [0.454, 8.356, 17.39], [4.33, 0.0, 16.869], [4.566, 5.812, 12.583], [10.222, 2.979, 16.882], [9.596, 5.124, 15.445], [9.399, 9.524, 19.279], [9.89, 6.744, 12.55], [9.171, 1.786, 19.024], [9.659, 6.769, 16.916], [2.521, 7.017, 18.95], [5.794, 7.467, 19.193]]}, "structure_after_r2SCAN": {"cell_angstrom": [10.5, 10.5, 30.0], "elements": "O Si O O O O O O O O O O O Si Si Si O O Si Si O O O O Si Si O Si Si O Si O Si O O O O Si O Si Si O O O Si O O O O O Si O O O O O O O Si O Si O Si O O Si Si Si Si O O O O Hf O O O Hf O O O Hf O O Hf O O Hf Hf O O Hf O O O O Hf O O O O Hf Hf O Hf O Hf Hf O Hf O O O Hf O O Hf O O Hf O O O Hf Hf O Hf O O O O Hf Hf O O Hf O O O O O Hf O O O Sn Sn O O O Sn W O O O O Sn Sn O O W O O O O O O Sn O O", "tags": "10011000111011110011001000001110011011000111110101101001111000011100110012112122211122112221111112212122222121121222112122112111221221122111222111111111111111111111111111", "positions_angstrom": [[7.078, 6.229, 13.158], [8.002, 7.991, 6.169], [7.133, 3.147, 7.54], [7.924, 6.63, 9.692], [0.671, 4.062, 9.97], [8.863, 3.274, 5.632], [6.727, 7.056, 5.782], [1.797, 2.548, 8.619], [1.176, 9.749, 11.06], [3.281, 8.39, 10.384], [1.283, 6.389, 10.678], [3.029, 1.208, 6.705], [9.207, 10.316, 11.967], [5.176, 9.949, 12.038], [8.559, 2.49, 13.928], [0.935, 6.686, 12.222], [7.755, 9.486, 5.507], [6.931, 1.698, 5.283], [4.708, 4.756, 11.464], [5.644, 6.996, 13.277], [6.109, 5.636, 7.915], [7.339, 0.576, 7.643], [7.789, 2.666, 12.515], [2.779, 5.827, 8.52], [5.842, 5.8, 6.328], [6.678, 1.872, 8.41], [9.803, 2.257, 8.088], [6.895, 0.259, 6.085], [4.567, 8.912, 9.55], [8.542, 1.024, 14.551], [8.956, 4.052, 16.264], [10.271, 7.116, 8.3], [10.006, 3.238, 6.769], [1.939, 7.893, 12.676], [2.436, 2.827, 13.513], [5.298, 10.439, 6.087], [5.797, 5.331, 10.431], [6.483, 2.18, 11.647], [10.113, 4.796, 7.215], [2.876, 5.554, 6.921], [8.895, 7.682, 8.958], [6.903, 2.032, 10.043], [5.298, 3.287, 11.844], [5.375, 9.979, 10.438], [10.165, 10.187, 10.688], [7.985, 3.409, 15.131], [8.03, 8.326, 7.753], [3.232, 4.58, 10.79], [1.516, 6.285, 6.336], [5.638, 8.449, 12.492], [2.484, 9.044, 11.642], [4.183, 9.732, 8.252], [7.849, 8.772, 14.14], [0.881, 2.665, 6.12], [4.234, 6.1, 6.197], [9.453, 9.016, 9.785], [3.564, 10.014, 12.394], [5.984, 0.806, 12.418], [1.994, 5.152, 9.894], [3.01, 3.944, 6.727], [10.464, 6.344, 6.876], [6.355, 4.455, 5.513], [4.367, 0.51, 7.29], [10.139, 3.02, 13.76], [10.445, 1.261, 10.237], [6.352, 6.33, 9.332], [2.219, 2.569, 7.039], [7.271, 3.165, 5.927], [0.359, 2.536, 9.339], [5.52, 7.686, 9.239], [9.401, 7.14, 5.87], [5.075, 1.674, 8.193], [4.363, 8.933, 17.284], [9.271, 10.416, 24.268], [4.075, 10.32, 20.879], [0.61, 10.206, 20.95], [5.77, 8.953, 22.875], [9.14, 6.254, 20.57], [2.271, 1.176, 22.688], [2.271, 3.701, 22.876], [7.521, 1.21, 24.644], [7.593, 8.918, 19.163], [9.66, 4.503, 19.897], [1.949, 4.456, 15.671], [7.52, 7.834, 23.164], [4.019, 6.46, 24.636], [7.409, 9.406, 17.308], [2.25, 0.948, 20.567], [2.271, 10.418, 24.269], [4.022, 9.268, 24.696], [9.269, 1.17, 22.685], [5.662, 1.174, 20.506], [7.828, 7.025, 16.092], [0.771, 10.257, 14.29], [5.574, 10.531, 15.515], [7.603, 7.634, 21.059], [7.727, 3.523, 19.305], [4.021, 1.21, 24.64], [2.271, 8.951, 22.877], [5.822, 2.835, 19.216], [5.771, 6.427, 22.683], [2.504, 6.125, 20.548], [4.02, 2.585, 23.169], [9.27, 3.696, 22.88], [5.771, 5.169, 24.265], [7.518, 4.02, 24.695], [4.019, 7.836, 23.166], [0.42, 3.319, 18.802], [7.52, 9.268, 24.691], [3.822, 3.428, 18.902], [3.892, 2.376, 20.935], [0.522, 4.017, 24.695], [9.027, 7.339, 18.855], [5.772, 10.419, 24.268], [9.272, 8.947, 22.877], [0.518, 6.458, 24.645], [9.306, 0.882, 20.604], [3.997, 7.592, 21.062], [9.274, 6.42, 22.684], [4.055, 8.93, 19.318], [2.265, 6.424, 22.686], [4.021, 4.019, 24.694], [0.54, 7.262, 20.852], [0.649, 8.826, 19.389], [0.52, 7.831, 23.17], [2.276, 9.946, 19.085], [5.764, 6.419, 20.623], [2.521, 7.367, 15.655], [0.521, 9.267, 24.696], [7.52, 6.461, 24.636], [7.586, 2.34, 21.074], [2.27, 5.168, 24.268], [7.52, 2.583, 23.17], [7.307, 5.191, 20.359], [4.303, 5.111, 20.308], [0.521, 2.582, 23.169], [5.77, 3.702, 22.874], [5.149, 10.691, 18.703], [1.942, 4.525, 19.583], [7.3, 10.42, 20.469], [5.773, 1.176, 22.687], [9.271, 5.168, 24.268], [0.518, 1.208, 24.64], [0.534, 5.822, 17.739], [3.854, 4.911, 17.622], [9.406, 9.946, 13.849], [2.394, 6.025, 17.041], [2.716, 10.549, 16.114], [5.319, 7.414, 14.822], [10.184, 7.918, 15.072], [8.676, 6.792, 14.111], [1.264, 3.871, 14.138], [4.222, 2.041, 17.238], [8.035, 4.424, 17.542], [2.121, 2.144, 18.863], [0.499, 2.262, 20.954], [1.476, 9.006, 15.604], [6.537, 8.642, 15.75], [1.34, 5.341, 13.082], [0.464, 8.662, 17.356], [4.37, 0.292, 16.823], [4.599, 5.882, 12.66], [10.245, 3.256, 16.862], [9.602, 5.356, 15.41], [9.42, 9.84, 19.26], [9.883, 6.973, 12.518], [9.203, 2.101, 19.011], [9.685, 7.039, 16.896], [2.548, 7.326, 18.924], [5.822, 7.79, 19.184]]}, "run_times": ["melt and quench of 2 cells with the learned potential PET-MAD, 64 runs (170 atoms): 2,104 to 5,144 s each on 4 vCPUs (AMD EPYC, Intel Xeon).", "r²SCAN relaxation, 128 runs (170 atoms): 124 to 938 s each on 16 vCPUs (AMD EPYC, Intel Xeon).", "HSE06 single point, 3 runs (170 atoms): 432 to 1,078 s each on 16 vCPUs (AMD EPYC, Intel Xeon)."]}